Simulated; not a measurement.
{"formula": "Hf4MoPd3", "space_group": "P4/mmm", "property": "Bader charges", "method": {"name": "r²SCAN, with Bader's analysis of the density", "program": "our DFT code", "known_error": "In our tests on over 100 crystals, our DFT code's and VASP's mean charges of an element differed by 0.01 e in the median, and by about 0.3 e at most, in perchlorates, where our DFT code's match a calculation with all the electrons."}, "notes": ["Sites are numbered by element in the order of the structure's list, and are given only where an element's atoms differ by 0.05 e or more.", "A Bader charge is not an oxidation state: in a salt it's usually smaller, and in an alloy it also counts how the atoms share the space.", "Our own script averages the atoms' charges, and gives any maximum of the density on a bond between two like atoms of a non-metal or metalloid to those atoms.", "Electrons between the atoms, as in an electride, count as an atom's unless the density has a maximum there.", "The values leave out spin–orbit coupling."], "values": {"mean_charges_e": {"Hf": 1.44, "Mo": -1.18, "Pd": -1.52}, "charges_of_unlike_sites_e": {"Hf1": 1.26, "Hf2": 1.61, "Pd1": -1.57, "Pd2": -1.5}, "mean_basin_volumes_Å3": {"Hf": 14.4, "Mo": 21.1, "Pd": 22.0}}, "structure": {"cell": {"a": 3.302, "c": 13.295}, "sites": [["Hf", "2g", 0, 0, 0.1193], ["Hf", "2g", 0, 0, 0.3744], ["Mo", "1c", 0.5, 0.5, 0], ["Pd", "1d", 0.5, 0.5, 0.5], ["Pd", "2h", 0.5, 0.5, 0.2507]], "relaxed_in": "r²SCAN", "starting_structure": "a calculated one from the Alexandria database"}, "ground_state": {"method": "r²SCAN", "program": "our DFT code", "energy_above_hull_meV_per_atom": 58, "magnetic_order": "none"}, "run_times": {"this_property": ["Our DFT code, r²SCAN single point with Bader charges (8 atoms, 676 k-points): 66 s on 4 vCPUs (Intel Xeon)."]}}